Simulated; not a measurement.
{"formula": "Cd2GeBr6", "space_group": "P-31m", "property": "relaxed structure and formation energy", "method": {"name": "r²SCAN+rVV10", "program": "dft", "known_error": "On layered crystals in our tests, it missed measured formation enthalpies by 0.08 eV per atom and volumes by 1.9% on average. Its competing phases and elements may have used any of our builds. Put on one zero, their energies agreed within 0.13 meV per atom in nine of ten, but about one magnetic run in fifty ended in another state."}, "notes": ["A learned potential took the relaxation's first steps, and DFT finished it. No distortion of lower symmetry was looked for, except any that an order of spins or orbitals brings, so the crystal may be unstable against one.", "The hull is built from a list of measured and predicted phases of these elements, in the same method. Most of those were relaxed by a learned potential and then loosely by DFT, which in a few left the potential's cell as it was.", "The formation energy is relative to hcp Cd, diamond Ge and solid Br₂.", "Our list of phases has no other structure of this formula, so none was compared.", "The gap of a halide in r²SCAN+rVV10 is typically 25 to 35% too narrow, by our tests."], "values": {"formation_energy_eV_per_atom": -0.876, "energy_above_hull_meV_per_atom": 10, "cohesive_energy_eV_per_atom": 2.61, "band_gap_eV": 2.75, "gap_is_direct": false, "least_direct_gap_eV": 3.33, "density_g_per_cm3": 4.95, "volume_Å3_per_atom": 28.93, "magnetic_order": "none", "dimensions_of_bonding": 2, "is_polar": false, "nearest_neighbours_Å": {"Cd–Br": 2.78, "Ge–Br": 2.81}, "neighbours": {"Cd": "6 Br at 2.78 Å [CdBr₆ octahedron]", "Ge": "6 Br at 2.81 Å [GeBr₆ octahedron]", "Br": "2 Cd at 2.78 Å and 1 Ge at 2.81 Å"}, "shortest_distances_of_other_pairs_Å": {"Cd–Cd": 3.99, "Cd–Ge": 3.99}, "lowest_mixture_of_other_formulas": [{"formula": "CdBr2", "space_group": "P6_3mc", "share_of_atoms": 0.667, "formation_energy_eV_per_atom": -1.048, "structure_is_from": "the Materials Project"}, {"formula": "GeBr2", "space_group": "P2_1/c", "share_of_atoms": 0.333, "formation_energy_eV_per_atom": -0.563, "structure_is_from": "the Materials Project"}], "energy_above_that_mixture_meV_per_atom": 10}, "structure": {"cell": {"a": 6.908, "c": 6.3}, "sites": [["Cd", "2c", "1/3", "2/3", 0], ["Ge", "1a", 0, 0, 0], ["Br", "6k", 0.3368, 0, 0.251]], "relaxed_in": "r²SCAN+rVV10", "before_relaxation": {"source": "a calculated one from the Alexandria database", "space_group": "P-31m", "cell": {"a": 7.051, "c": 6.779}, "sites": [["Cd", "2c", "1/3", "2/3", 0], ["Ge", "1a", 0, 0, 0], ["Br", "6k", 0.3361, 0, 0.2331]]}}, "notes_on_the_results": {"notes": ["Through its 6 Br, Cd shares edges with 3 Cd and 3 Ge. Through its 6 Br, Ge shares edges with 6 Cd.", "The strongest bonds, judged by their lengths, form layers, and the shortest contact between those is Br–Br at 3.86 Å.", "No moments survive from a start with parallel spins.", "The band gap is indirect, from A to Γ. The least direct gap lies at A."]}, "run_times": {"relaxation_and_ground_state": ["The learned potential PET-MAD, first guess at the structure, which DFT may not use (9 atoms): 10 s on 4 vCPUs (Intel Xeon).", "r²SCAN+rVV10 single point (9 atoms, 4×4×4 k-mesh, spin-polarised): 12 s on 4 vCPUs (Intel Xeon).", "r²SCAN+rVV10 relaxation (9 atoms, 4×4×4 k-mesh, 7 steps): 17 s on 4 vCPUs (Intel Xeon).", "r²SCAN+rVV10 relaxation (9 atoms, 150 k-points, 2 steps): 8 s on 16 vCPUs (Intel Xeon).", "r²SCAN+rVV10 single point with band energies, 2 runs (9 atoms, 4×4×4 k-mesh): 12 s (bands at 13 k-points) and 22 s (bands at 48 k-points) on 4 vCPUs (Intel Xeon).", "Together these used 7.0 vCPU-minutes."]}}